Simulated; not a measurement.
{"material": "amorphous SiO₂/largely crystalline HfO₂ with an oxide layer of 75% Pb and 25% Cs", "family": "dipole layers between amorphous silica and largely crystalline hafnia", "design": {"dopant": "Cs", "codopant": "Pb", "share": 75}, "added_cations_1e14_per_cm2": {"Cs": 1.81, "Pb": 5.44}, "method": "Learned potentials made this structure. NEP89 quenched the two films, and PET-MAD relaxed them, and then, with every mass set to 25 u, melted the middle of the stack at 5000 K, held it at 3200 K for 4.5 ps, cooled it to 1400 K in 9 ps and then to 100 K, and relaxed it. r²SCAN at 500 eV (PAW, Γ point, dipole correction) then relaxed it for up to 12 steps, towards 0.12 eV/Å. Atoms tagged 0 stayed where the potentials put them, and those tagged 2 moved as one body. The undoped stacks' and crystalline oxides' values were calculated beforehand in the DFT code, with the same PAW files. A threshold shift is the vacuum step of a blank, which is the same stack with a layer of HfO₂, less this stack's.", "check_against_measurements": "This method missed its check: for six elements, differences between mean shifts were 0.32 V off, where 0.25 was allowed and predicting no change gives 0.44. That supports a large change's direction, and not its size. The other quantities are unchecked. No measured shift was compared for Cs. No measured shift was compared for Pb.", "limits": "There is no silicon channel, gate metal or fixed charge, and the layer was put at the interface by hand. The potentials have no explicit long-range electrostatics. PET-MAD's energies favour large dipoles more than r²SCAN's do, so it probably exaggerates differences between layers. The slab's free faces can set its gap. The melt's height is fixed by an assumed volume for each oxide, which the added thickness mostly repeats.", "note": "This is one small glass. Its step scatters from glass to glass by 0.6 to 1.2 V, depending on the layer, so only the mean of many is a prediction. A state's shares are as the DFT code divides it among the atoms, and another division would give other shares.", "zero_of_the_shifts": "The blank only adds HfO₂ to HfO₂, which should shift nothing, yet its vacuum step lies 0.26 ± 0.05 V from that of the stack with no layer, for an unknown cause. So the zero of these shifts is unsure by about that much, and those from the blank were mostly more negative than the measured ones.", "threshold_shift_of_all_cells_V": {"mean": -1.32, "standard_error": 0.08, "cells": 127, "mean_from_the_stack_with_no_layer": -1.052}, "r2SCAN": {"vacuum_step_hafnia_less_silica_eV": -0.28, "slab_gap_eV": 3.64, "highest_filled_state_shares": {"O": 0.74, "Si": 0.0, "Hf": 0.05, "Pb": 0.21, "Cs": 0.0}, "lowest_empty_state_shares": {"O": 0.37, "Si": 0.01, "Hf": 0.07, "Pb": 0.51, "Cs": 0.04}, "threshold_shift_V": -1.422, "largest_force_left_eV_per_angstrom": 0.272, "dopants": {"Cs": {"effective_coordination_number": 7.25, "oxygen_bond_angstrom": 3.329, "share_of_its_oxygens_on_Si": 0.83, "share_of_its_oxygens_on_Hf": 0.28}, "Pb": {"effective_coordination_number": 3.61, "oxygen_bond_angstrom": 2.337, "share_of_its_oxygens_on_Si": 0.38, "share_of_its_oxygens_on_Hf": 0.71}}, "Si_O_Si_bridges": 44, "oxygens_on_one_Si": 8, "O_O_bonds": 0}, "structure_from_the_learned_potentials": {"cell_angstrom": [10.5, 10.5, 30.0], "elements": "O O O O O Si Si Si Si O Si Si O O O O O O O O Si Si O O Si Si O O O O Si O O Si Si O O Si O O Si Si Si Si O Si O O O O O O Si Si O O O Si O O O O O Si O O O O O Si O O Hf O Hf Hf Hf Hf O O O O O O O O O O O Hf O O O O O O O O O O O O O O Hf Hf Hf O O O O O Hf Hf Hf O O O O O Hf Hf Hf Hf Hf Hf O Hf O Hf Hf O O O O O Hf Hf O O Hf O O O Pb O O O O Pb Pb O Cs Cs Pb Pb O Pb O", "tags": "011010011110010011100101011000111100001111111011100001110000000000111001221111211121211221222121121212211212212121211212122122221122111121222112111111111111111", "positions_angstrom": [[1.5, 6.109, 8.704], [0.394, 1.793, 11.722], [9.912, 9.784, 11.846], [9.453, 1.032, 5.377], [10.137, 7.515, 13.008], [4.208, 8.184, 6.382], [9.647, 2.476, 6.172], [3.495, 2.936, 16.264], [9.555, 8.171, 11.665], [3.871, 9.508, 10.725], [6.837, 4.299, 9.592], [3.072, 6.487, 8.571], [7.533, 4.379, 8.073], [4.16, 5.063, 12.198], [8.498, 3.562, 5.758], [2.8, 2.696, 7.696], [2.104, 1.223, 9.921], [2.536, 0.626, 12.662], [5.578, 7.226, 11.959], [9.347, 2.106, 7.735], [7.524, 4.675, 6.487], [4.235, 6.631, 12.643], [7.769, 8.031, 7.816], [5.212, 4.02, 9.937], [6.704, 9.218, 7.846], [0.48, 7.359, 9.015], [7.933, 8.018, 11.571], [3.265, 4.152, 5.612], [8.193, 6.123, 6.102], [9.105, 8.671, 5.576], [2.074, 1.594, 11.499], [5.743, 2.834, 12.176], [9.234, 0.648, 9.856], [6.883, 1.957, 11.355], [9.963, 10.041, 5.888], [0.976, 9.902, 5.369], [5.645, 8.907, 6.661], [2.952, 1.328, 8.561], [6.036, 0.628, 10.928], [3.086, 2.926, 11.452], [7.096, 6.619, 11.792], [2.967, 8.164, 10.662], [9.604, 0.82, 11.405], [4.529, 3.702, 11.417], [9.966, 7.365, 10.274], [2.338, 2.895, 6.14], [8.236, 1.426, 12.131], [3.697, 6.856, 9.998], [7.207, 5.617, 10.474], [3.351, 7.867, 7.735], [0.69, 3.065, 6.007], [9.98, 10.101, 7.511], [4.397, 5.188, 6.25], [5.068, 10.269, 9.945], [5.928, 9.112, 9.253], [7.598, 5.921, 13.15], [5.934, 4.643, 6.047], [2.359, 10.478, 5.984], [3.961, 5.355, 7.818], [3.424, 9.337, 5.562], [2.252, 0.192, 7.616], [2.692, 1.472, 5.389], [4.458, 0.77, 8.824], [8.807, 7.499, 6.709], [10.143, 7.243, 7.572], [4.354, 6.725, 5.635], [1.605, 8.414, 9.772], [4.32, 6.693, 14.233], [7.475, 2.908, 10.182], [9.003, 0.622, 8.292], [7.481, 0.161, 7.862], [2.922, 7.567, 12.199], [3.903, 4.958, 24.202], [5.053, 3.207, 24.627], [0.268, 10.112, 18.989], [5.307, 10.056, 19.335], [2.613, 8.424, 20.529], [5.532, 2.882, 18.819], [10.303, 3.217, 24.631], [5.039, 2.992, 16.888], [4.089, 2.84, 20.29], [9.238, 3.497, 20.644], [2.611, 3.214, 24.578], [9.672, 6.561, 16.121], [5.374, 4.958, 22.813], [3.058, 1.386, 15.887], [2.504, 3.546, 17.391], [5.373, 8.46, 22.811], [10.3, 10.216, 24.626], [8.019, 8.53, 20.446], [7.858, 10.214, 24.576], [7.9, 8.464, 22.619], [5.374, 1.461, 22.808], [0.296, 5.04, 18.542], [2.608, 10.211, 24.574], [3.867, 0.994, 18.592], [2.778, 9.161, 15.452], [2.652, 1.466, 22.618], [1.385, 6.717, 20.967], [2.651, 8.465, 22.614], [7.599, 6.057, 18.296], [5.05, 10.21, 24.623], [5.048, 6.708, 24.626], [1.976, 8.963, 18.68], [2.884, 10.239, 17.204], [1.239, 10.216, 23.1], [2.68, 1.435, 20.421], [7.902, 4.962, 22.621], [10.299, 6.713, 24.627], [3.589, 3.94, 14.987], [7.856, 6.717, 24.577], [6.516, 1.134, 19.065], [6.492, 3.21, 23.101], [8.03, 1.822, 20.385], [1.242, 3.217, 23.103], [6.69, 10.005, 21.011], [0.746, 0.015, 17.045], [7.903, 1.466, 22.62], [1.124, 1.502, 19.131], [7.86, 3.214, 24.578], [0.214, 4.873, 20.526], [3.901, 8.459, 24.199], [9.151, 8.463, 24.204], [7.529, 4.921, 20.275], [6.488, 6.71, 23.102], [9.154, 4.963, 24.205], [2.607, 6.715, 24.57], [3.906, 1.46, 24.202], [9.597, 8.362, 18.901], [9.485, 6.536, 18.069], [6.49, 10.212, 23.101], [0.123, 8.465, 22.814], [6.769, 6.829, 20.9], [6.597, 3.177, 21.068], [7.562, 3.318, 18.834], [4.55, 9.139, 17.665], [9.155, 1.466, 24.206], [5.673, 6.912, 18.56], [0.124, 1.469, 22.815], [2.652, 4.96, 22.616], [1.237, 6.714, 23.098], [4.897, 6.34, 16.852], [3.836, 10.13, 20.718], [0.122, 4.964, 22.812], [0.465, 2.865, 17.455], [4.208, 7.478, 19.835], [1.285, 10.106, 20.917], [5.55, 4.96, 19.342], [9.067, 0.104, 20.042], [5.641, 4.857, 15.241], [2.896, 6.874, 15.992], [1.469, 3.3, 21.015], [0.862, 4.847, 13.108], [5.12, 10.166, 13.927], [8.486, 7.533, 14.595], [1.227, 10.364, 14.437], [9.197, 6.204, 20.34], [3.391, 4.969, 20.338], [6.796, 8.612, 18.862]]}, "structure_after_r2SCAN": {"cell_angstrom": [10.5, 10.5, 30.0], "elements": "O O O O O Si Si Si Si O Si Si O O O O O O O O Si Si O O Si Si O O O O Si O O Si Si O O Si O O Si Si Si Si O Si O O O O O O Si Si O O O Si O O O O O Si O O O O O Si O O Hf O Hf Hf Hf Hf O O O O O O O O O O O Hf O O O O O O O O O O O O O O Hf Hf Hf O O O O O Hf Hf Hf O O O O O Hf Hf Hf Hf Hf Hf O Hf O Hf Hf O O O O O Hf Hf O O Hf O O O Pb O O O O Pb Pb O Cs Cs Pb Pb O Pb O", "tags": "011010011110010011100101011000111100001111111011100001110000000000111001221111211121211221222121121212211212212121211212122122221122111121222112111111111111111", "positions_angstrom": [[1.5, 6.109, 8.704], [0.358, 1.753, 11.703], [9.861, 9.725, 11.799], [9.453, 1.032, 5.377], [10.103, 7.455, 13.0], [4.208, 8.184, 6.382], [9.647, 2.476, 6.172], [3.225, 2.543, 16.192], [9.508, 8.109, 11.666], [3.858, 9.487, 10.713], [6.809, 4.264, 9.583], [3.072, 6.487, 8.571], [7.533, 4.379, 8.073], [4.127, 5.0, 12.154], [8.498, 3.562, 5.758], [2.8, 2.696, 7.696], [2.066, 1.218, 9.891], [2.449, 0.513, 12.612], [5.543, 7.173, 12.014], [9.347, 2.106, 7.735], [7.524, 4.675, 6.487], [4.189, 6.555, 12.665], [7.769, 8.031, 7.816], [5.184, 3.951, 9.9], [6.704, 9.218, 7.846], [0.471, 7.345, 9.029], [7.891, 7.955, 11.578], [3.265, 4.152, 5.612], [8.193, 6.123, 6.102], [9.105, 8.671, 5.576], [2.038, 1.534, 11.483], [5.729, 2.807, 12.156], [9.212, 0.633, 9.849], [6.871, 1.927, 11.349], [9.963, 10.041, 5.888], [0.976, 9.902, 5.369], [5.645, 8.907, 6.661], [2.952, 1.328, 8.561], [6.031, 0.601, 10.917], [3.087, 2.834, 11.449], [7.049, 6.564, 11.796], [2.958, 8.142, 10.682], [9.574, 0.775, 11.401], [4.502, 3.641, 11.383], [9.93, 7.338, 10.257], [2.338, 2.895, 6.14], [8.218, 1.393, 12.13], [3.698, 6.851, 9.993], [7.139, 5.593, 10.454], [3.351, 7.867, 7.735], [0.69, 3.065, 6.007], [9.98, 10.101, 7.511], [4.397, 5.188, 6.25], [5.055, 10.25, 9.945], [5.917, 9.101, 9.241], [7.583, 5.816, 13.111], [5.934, 4.643, 6.047], [2.359, 10.478, 5.984], [3.961, 5.355, 7.818], [3.424, 9.337, 5.562], [2.252, 0.192, 7.616], [2.692, 1.472, 5.389], [4.458, 0.77, 8.824], [8.807, 7.499, 6.709], [10.143, 7.243, 7.572], [4.354, 6.725, 5.635], [1.592, 8.391, 9.788], [4.246, 6.497, 14.254], [7.465, 2.886, 10.177], [9.003, 0.622, 8.292], [7.481, 0.161, 7.862], [2.918, 7.534, 12.205], [3.582, 4.148, 23.954], [4.732, 2.397, 24.379], [-0.089, 9.315, 18.726], [4.977, 9.242, 19.03], [2.269, 7.665, 20.266], [5.219, 2.043, 18.589], [9.982, 2.406, 24.383], [4.808, 2.31, 16.625], [3.818, 2.083, 20.139], [8.947, 2.68, 20.416], [2.29, 2.404, 24.33], [9.469, 5.956, 15.932], [5.052, 4.148, 22.565], [2.45, 1.097, 15.868], [2.417, 3.135, 17.481], [5.051, 7.65, 22.563], [9.978, 9.406, 24.378], [7.701, 7.759, 20.223], [7.536, 9.404, 24.329], [7.578, 7.654, 22.371], [5.053, 0.651, 22.56], [-0.006, 4.247, 18.331], [2.287, 9.401, 24.326], [3.717, 0.361, 18.361], [2.474, 8.988, 15.208], [2.331, 0.656, 22.371], [1.092, 5.93, 20.707], [2.329, 7.655, 22.366], [7.388, 5.199, 18.089], [4.729, 9.4, 24.376], [4.727, 5.898, 24.378], [1.643, 8.234, 18.414], [2.423, 9.818, 17.077], [0.917, 9.406, 22.853], [2.438, 0.673, 20.219], [7.58, 4.152, 22.374], [9.978, 5.903, 24.379], [3.263, 3.542, 14.924], [7.535, 5.907, 24.329], [6.24, 0.301, 18.807], [6.171, 2.4, 22.854], [7.703, 0.997, 20.151], [0.92, 2.407, 22.855], [6.361, 9.205, 20.754], [0.244, -0.762, 16.801], [7.582, 0.656, 22.372], [1.116, 0.606, 18.671], [7.539, 2.404, 24.33], [-0.084, 4.082, 20.321], [3.58, 7.649, 23.952], [8.83, 7.653, 23.957], [7.28, 4.056, 20.052], [6.166, 5.9, 22.854], [8.833, 4.153, 23.958], [2.286, 5.905, 24.322], [3.585, 0.65, 23.954], [9.292, 7.564, 18.73], [9.236, 5.754, 17.863], [6.168, 9.402, 22.853], [-0.199, 7.655, 22.567], [6.457, 6.028, 20.609], [6.294, 2.343, 20.828], [7.281, 2.475, 18.612], [4.073, 8.569, 17.281], [8.834, 0.655, 23.958], [5.494, 6.039, 18.502], [-0.197, 0.659, 22.567], [2.331, 4.15, 22.369], [0.916, 5.904, 22.85], [4.746, 5.67, 16.755], [3.525, 9.365, 20.43], [-0.199, 4.154, 22.565], [0.407, 2.207, 17.194], [3.913, 6.837, 19.507], [0.963, 9.341, 20.669], [5.285, 4.099, 19.148], [8.77, -0.692, 19.832], [5.354, 4.421, 15.025], [2.864, 6.779, 16.108], [1.159, 2.457, 20.716], [0.632, 4.663, 13.488], [4.921, 10.06, 13.999], [8.436, 7.325, 14.613], [0.959, 10.173, 14.25], [8.914, 5.39, 20.154], [3.084, 4.169, 20.053], [6.492, 7.826, 18.593]]}, "run_times": ["melt and quench of 2 cells with the learned potential PET-MAD, 64 runs (159 atoms): 3,173 to 6,071 s each on 4 vCPUs (AMD EPYC).", "r²SCAN relaxation, 127 runs (159 atoms): 117 to 1,198 s each on 16 vCPUs (AMD EPYC, Intel Xeon).", "HSE06 single point, 4 runs (159 atoms): 474 to 796 s each on 16 vCPUs (AMD EPYC, Intel Xeon)."]}